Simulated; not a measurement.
{"formula": "K2IrO4", "space_group": "C2/m", "property": "band gap", "method": {"name": "HSE06, without phonons or spin–orbit coupling", "program": "The DFT code (and the DFT code for the ground state's spin–orbit coupling)", "known_error": "In our one test on a magnet of a 4d or 5d metal HSE06's gap was about 2 eV wider than the measured one, and in 44 magnetic insulators of 3d metals it missed by 0.7 eV on average."}, "notes": ["Whether the gap is direct is judged in the zone of the magnetic cell, which is twice as large as the crystal's primitive cell and folds its bands.", "HSE06 with spin–orbit coupling isn't set up here for magnets.", "Spin–orbit coupling, which is left out, may change this gap.", "An atomic sphere holds only a third to three quarters of a 4d or 5d ion's spin.", "The remaining notes are on the crystal's structure and ground state.", "The ground state's two gaps alone don't show whether spin–orbit coupling has inverted the bands.", "The magnetic orders were compared without spin–orbit coupling, which is strong on Ir, and can change which is lowest.", "r²SCAN can choose the wrong magnetic order, or give one to a crystal that really has none."], "caution": "Some of these results are doubtful; see the notes after them.", "structure": {"cell": {"a": 11.108, "b": 3.158, "c": 6.6, "beta": 117.68}, "sites": [["K", "4i", 0.3377, 0, 0.3173], ["Ir", "2a", 0, 0, 0], ["O", "4i", 0.0427, 0, 0.3024], ["O", "4i", 0.3763, 0, 0.9451]], "relaxed_in": "r²SCAN", "starting_structure": "a calculated one from the Alexandria database"}, "values": {"band_gap_eV": 1.44, "gap_type": "indirect", "least_direct_gap_eV": 1.61, "band_gap_with_spin_orbit_eV": null, "sizes_of_the_largest_moments_within_atomic_spheres_μB": {"Ir": 0.36, "O": 0.19}}, "ground_state": {"method": "r²SCAN", "program": "The DFT code, and the DFT code for spin–orbit coupling, in r²SCAN's locally collinear form", "energy_above_hull_meV_per_atom": 3, "band_gap_eV": 0.21, "band_gap_with_spin_orbit_eV": 0.31, "magnetic_order": "antiferromagnetic"}, "notes_on_the_results": {"notes": ["HSE06 can hold up moments and open a false gap in a compound of a 4d or 5d metal that is really a metal, as many ruthenates and molybdates are.", "The remaining notes are on the crystal's structure and ground state.", "In its magnetic order, a distortion strains the crystal by up to 0.5% and shifts atoms by up to 0.01 Å, which is averaged out in the structure that is given.", "The two runs' gaps are 0.31 eV with the coupling and 0.22 eV without it. The gap with the coupling is given as it stands, so its difference from the ground state's own gap includes the change of PAW data. The spins' common axis was held where it started, and another may be lower in energy.", "With spin–orbit coupling, Ir's spin density can point many ways within each atom, and r²SCAN has no unique form for that. The run with it takes the locally collinear form, which follows the spin's direction at each point. The gap and Ir's spin can depend strongly on that choice, and on the code. The projected form, which is the DFT code's default and takes only the spin along one axis, tends to give narrower gaps, and the multicollinear form wider ones. None is known to be the most accurate."]}, "run_times": {"this_property": ["HSE06 single point with band energies, 3 runs (14 atoms, 48 k-points, spin-polarised): from 39 s (bands at 6 k-points) to 1.9 min (bands at 15 k-points) on 16 vCPUs (Intel Xeon), summing to 4.2 min."]}}